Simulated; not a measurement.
{"formula": "Sc2ZrNiAu2Al3", "space_group": "Amm2", "property": "plasma frequency and Fermi velocity", "method": {"name": "r²SCAN", "program": "The DFT code and BoltzTraP2 26.3.1", "known_error": "In our tests on 28 metals, its plasma frequencies missed the measured ones by 13% in the median and were mostly too high, most of all in the magnets Fe and FeSn, at 1.7 and 2.6 times the measured."}, "notes": ["BoltzTraP2 interpolated the bands from 235 irreducible k-points. The sums over the Fermi surface are at 300 K, without spin–orbit coupling. The plasma frequency is Drude's, unscreened. All electrons are taken to have one mean free path λ, which isn't calculated. Correlations that make electrons heavier are left out."], "caution": "The crystal's structure or ground state is in some doubt; see the notes after the results.", "values": {"plasma_frequency_eV": 3.22, "rms_fermi_velocity_1e5_m_per_s": 3.5, "resistivity_times_mean_free_path_1e-16_ohm_m2": 17.4, "lowest_plasma_frequency_eV": 2.29, "highest_plasma_frequency_eV": 4.42, "resistivity_times_mean_free_path_along_best_axis_1e-16_ohm_m2": 9.22, "resistivity_times_mean_free_path_along_worst_axis_1e-16_ohm_m2": 34.1}, "structure": {"cell": {"a": 3.89, "b": 11.954, "c": 6.804}, "sites": [["Sc", "4d", 0, 0.1987, 0], ["Zr", "2a", 0, 0, 0.4019], ["Ni", "2a", 0, 0, 0.7998], ["Au", "4e", 0.5, 0.1687, 0.3017], ["Al", "2b", 0.5, 0, 0.0368], ["Al", "4e", 0.5, 0.116, 0.685]], "relaxed_in": "r²SCAN", "starting_structure": "a calculated one from the Open Quantum Materials Database"}, "ground_state": {"method": "r²SCAN", "program": "dft", "energy_above_hull_meV_per_atom": 8, "magnetic_order": "none"}, "notes_on_the_results": {"notes": ["The plasma frequency is 4.42 eV along a, 2.50 along c and 2.29 along b, with a root mean square of 3.22. On their own k-mesh, these sums have 0.57 states per eV and atom at the Fermi level.", "The resistivity times λ is 9.22 × 10⁻¹⁶ Ω m² along a, 29.2 along c and 34.1 along b, with a harmonic mean of 17.4.", "The remaining notes are on the crystal's structure and ground state.", "Started from a learned potential's guess instead, DFT relaxes the crystal into another form, with space group Amm2 and 17.51 Å³ per atom, which is 4 meV per atom lower."]}, "run_times": {"this_property": ["r²SCAN single point with band energies (9 atoms, 300 k-points, bands at 92 k-points): 24 s on 4 vCPUs (AMD EPYC).", "r²SCAN single point with band energies, 2 runs (9 atoms, 300 k-points): 14 s (bands at 235 k-points) and 22 s (bands at 320 k-points) on 16 vCPUs (AMD EPYC).", "BoltzTraP2, band interpolation and Boltzmann transport, 2 runs (9 atoms, 6 bands): 3 s (92 irreducible k-points) and 4 s (235 irreducible k-points) on 4 vCPUs (AMD EPYC).", "Together these used 12 vCPU-minutes."]}}